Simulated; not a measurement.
{"formula": "Ni8Pt6Zn", "space_group": "P-1", "property": "orbital make-up of the electronic states", "method": {"name": "r²SCAN, with Löwdin's projections of the states", "program": "our DFT code", "known_error": "In our tests on 61 crystals, our DFT code and VASP agreed within 0.05 eV on a centre and 1 point on a share nine times in ten, but another choice of orbitals often changes a share by 10 to 60% of itself, and typically moves a centre by 0.1 eV, or by 0.3 for an early metal's d and 0.7 for a metal's p."}, "notes": ["Our DFT code projects the states on free atoms' orbitals, made orthogonal by Löwdin's method, and our own script averages over energy, so counts and shares are approximate.", "A shell's centre is the mean energy of the middle 80% of its filled states, over all its element's atoms, and its marks are the means around their 10% and 90% points. Its count includes its share of the bonds, so a formally empty shell has one too.", "In our tests against measurement (in arXiv:1505.05245 and arXiv:2007.11150), r²SCAN put the d states of Zn and Cd 1.6 to 3.2 eV too high.", "Energies are from the Fermi level, and states are counted down to −12 eV, or −17 for Zn 3d. A shell may have gaps between its marks, so its centre is a mean and needn't be a level. Weight in a distant band can pull a mark far out, and the centre too.", "Densities of states are of both spins, and are converged to about 5%, except beside narrow peaks and in dips. Those at the Fermi level are averaged over about 0.1 eV, so beside a steep edge they take in its tail.", "The rest of the states lies in shells that aren't named, such as most elements' outer s, or in no orbital, as between the atoms. Most metals' empty p shells aren't projected on, so their neighbours' counts and shares take in part of that weight.", "These states are calculated without spin–orbit coupling, which would split Pt 5d.", "The remaining notes are on the crystal's structure and ground state.", "r²SCAN can give a metal moments that are too large, or that the real one lacks, and can choose the wrong order."], "values": {"filled_shells": {"Ni 3d": {"electrons_per_atom": 8.8, "centre_eV": -2.09, "lower_mark_eV": -4.3, "upper_mark_eV": -0.7}, "Pt 5d": {"electrons_per_atom": 9.1, "centre_eV": -3.81, "lower_mark_eV": -6.0, "upper_mark_eV": -1.0}, "Zn 3d": {"electrons_per_atom": 10.0, "centre_eV": -7.43, "lower_mark_eV": -7.6, "upper_mark_eV": -6.0}}, "states_at_the_fermi_level_per_eV_per_atom": 0.89, "mean_states_per_eV_per_atom_in_ranges_from_the_fermi_level": {"−1.5 to 0 eV": 1.55, "−0.3 to 0 eV": 0.86, "0 to 0.3 eV": 1.08, "0 to 1.5 eV": 0.6}, "shares_at_the_fermi_level_percent": {"Ni 3d": 66, "Pt 5d": 25, "the rest": 10}, "states_at_the_fermi_level_per_eV_per_atom_of_its_element": {"Ni 3d": 1.09, "Pt 5d": 0.55, "Zn 3d": 0.012}}, "structure": {"cell": {"a": 4.577, "b": 6.915, "c": 6.937, "alpha": 95.32, "beta": 108.52, "gamma": 108.99}, "sites": [["Ni", "2i", 0.0605, 0.4677, 0.3315], ["Ni", "2i", 0.27, 0.8625, 0.3332], ["Ni", "2i", 0.3296, 0.3325, 0.6665], ["Ni", "2i", 0.3952, 0.8002, -0.0008], ["Pt", "2i", 0.1437, 0.9418, 0.6724], ["Pt", "2i", 0.1946, 0.3968, 0.9943], ["Pt", "2i", 0.4782, 0.2779, 0.343], ["Zn", "1a", 0, 0, 0]], "relaxed_in": "r²SCAN", "starting_structure": "a calculated one from the Alexandria database"}, "ground_state": {"method": "r²SCAN", "program": "our DFT code", "energy_above_hull_meV_per_atom": 43, "magnetic_order": "ferromagnetic"}, "notes_on_the_results": {"notes": ["Within 1.5 eV of the Fermi level the density of states, per eV and atom and averaged over about 0.1 eV, is highest (2.24) at the lower end of that range. Within 1.5 eV of the Fermi level it is lowest (0.29) at the upper end of that range."]}, "run_times": {"this_property": ["Our DFT code, r²SCAN single point with density of states (15 atoms, 324 k-points, 1,760-point k-mesh for the density of states, spin-polarised): 7.5 min on 16 vCPUs (Intel Xeon)."]}}